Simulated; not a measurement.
{"formula": "NiIrCuGa", "space_group": "Pmmm", "property": "orbital make-up of the electronic states", "method": {"name": "r²SCAN, with Löwdin's projections of the states", "program": "our DFT code", "known_error": "In our tests on 61 crystals, our DFT code and VASP agreed within 0.05 eV on a centre and 1 point on a share nine times in ten, but another choice of orbitals often changes a share by 10 to 60% of itself, and typically moves a centre by 0.1 eV, or by 0.3 for an early metal's d and 0.7 for a metal's p."}, "notes": ["Our DFT code projects the states on free atoms' orbitals, made orthogonal by Löwdin's method, and our own script averages over energy, so counts and shares are approximate.", "A shell's centre is the mean energy of the middle 80% of its filled states, over all its element's atoms, and its marks are the means around their 10% and 90% points. Its count includes its share of the bonds, so a formally empty shell has one too.", "Energies are from the Fermi level, and states are counted down to −12 eV, or −17 for Ga 4s and Ga 4p. A shell may have gaps between its marks, so its centre is a mean and needn't be a level. Weight in a distant band can pull a mark far out, and the centre too.", "Densities of states are of both spins, and are converged to about 5%, except beside narrow peaks and in dips. Those at the Fermi level are averaged over about 0.1 eV, so beside a steep edge they take in its tail.", "The rest of the states lies in shells that aren't named, such as most elements' outer s, or in no orbital, as between the atoms. Most metals' empty p shells aren't projected on, so their neighbours' counts and shares take in part of that weight.", "These states are calculated without spin–orbit coupling, which would split Ir 5d."], "values": {"filled_shells": {"Ni 3d": {"electrons_per_atom": 8.9, "centre_eV": -1.45, "lower_mark_eV": -3.6, "upper_mark_eV": -0.4}, "Ir 5d": {"electrons_per_atom": 8.2, "centre_eV": -2.88, "lower_mark_eV": -5.3, "upper_mark_eV": -0.6}, "Cu 3d": {"electrons_per_atom": 9.7, "centre_eV": -3.02, "lower_mark_eV": -4.5, "upper_mark_eV": -1.4}, "Ga 4s": {"electrons_per_atom": 1.2, "centre_eV": -7.61, "lower_mark_eV": -9.9, "upper_mark_eV": -2.5}, "Ga 4p": {"electrons_per_atom": 2.4, "centre_eV": -4.48, "lower_mark_eV": -7.6, "upper_mark_eV": -1.6}}, "states_at_the_fermi_level_per_eV_per_atom": 0.68, "mean_states_per_eV_per_atom_in_ranges_from_the_fermi_level": {"−1.5 to 0 eV": 1.58, "−0.3 to 0 eV": 0.98, "0 to 0.3 eV": 0.52, "0 to 1.5 eV": 0.3}, "shares_at_the_fermi_level_percent": {"Ir 5d": 38, "Ni 3d": 31, "Cu 3d": 12, "Ga 4p": 5, "Ga 4s": 3, "the rest": 10}, "states_at_the_fermi_level_per_eV_per_atom_of_its_element": {"Ni 3d": 0.86, "Ir 5d": 1.04, "Cu 3d": 0.33, "Ga 4s": 0.089, "Ga 4p": 0.15}}, "structure": {"cell": {"a": 3.493, "b": 3.756, "c": 3.804}, "sites": [["Ni", "1a", 0, 0, 0], ["Ir", "1g", 0, 0.5, 0.5], ["Cu", "1f", 0.5, 0.5, 0], ["Ga", "1d", 0.5, 0, 0.5]], "relaxed_in": "r²SCAN", "starting_structure": "a calculated one from the Alexandria database"}, "ground_state": {"method": "r²SCAN", "program": "our DFT code", "energy_above_hull_meV_per_atom": 48, "magnetic_order": "none"}, "notes_on_the_results": {"notes": ["Within 1.5 eV of the Fermi level the density of states, per eV and atom and averaged over about 0.1 eV, is highest (2.29) at −1.00 eV. It stays above half of that from −2.58 to −0.23 eV, which reaches beyond those 1.5 eV. Within 1.5 eV of the Fermi level it is lowest (0.15) at +1.00 eV."]}, "run_times": {"this_property": ["Our DFT code, r²SCAN single point with density of states (4 atoms, 900 k-points, 5,814-point k-mesh for the density of states): 39 s on 4 vCPUs (AMD EPYC)."]}}